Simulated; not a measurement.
{"formula": "La6C2NCl3", "space_group": "C2/m", "property": "optical response and colour of a metal", "method": {"name": "r²SCAN", "program": "dft", "known_error": "In our tests on 21 metals, its reflectance near 633 nm missed the measured one by 4 percentage points in the median, but by 19 to 28 in copper, TiN and AuAl₂, and in an earlier test by 38 in VN."}, "notes": ["The spectrum is that of independent particles, without local fields or spin–orbit coupling. The free electrons' damping isn't calculated, but taken as 0.1 eV. The transitions between bands are smeared by 0.1 eV, and their lifetimes, which would smooth peaks and dips, are left out.", "A reflectance is a flat surface's at normal incidence, and the colour is that of its mirror reflection in daylight. They and ε are means over polarisations. The film is free-standing and has that mean ε, and the sunlight is AM1.5G. The sphere is far smaller than the wavelength, and a value for a range is a mean over photon energy. The dip is the lowest clear local minimum from 390 to 750 nm, and its place is only rough.", "r²SCAN misplaces the f levels of La, so the transitions from or to them are unreliable.", "The lowest plasmon is taken as the first energy at which ε₁ rises through zero with an ε₂ under 2, or under 5 if that zero is sharp. The strongest peak of energy loss can lie far higher. Over 8 eV ε₁ often grazes zero, so the plasmon can be many eV wide, and another zero could have counted. Its energy hasn't been tested against measurement."], "values": {"unscreened_plasma_energy_of_free_electrons_eV": 3.27, "least_unscreened_plasma_energy_over_polarisations_eV": 1.25, "polarisation_of_plasmon_and_onset": "in the direction in which the crystal conducts best", "lowest_plasmon_eV": 11.44, "interband_onset_eV": null, "reflectance_percent": {"450 nm": 19, "550 nm": 17, "633 nm": 23, "650 nm": 25}, "permittivity_at_633_nm": {"ε1": 0.76, "ε2": 4.1}, "dip_in_reflectance": {"wavelength_nm": 520, "reflectance_percent": 16}, "interband_ε2": {"0.5 eV": 17, "0.75 eV": 19, "1 eV": 8.7, "1.25 eV": 8.7, "1.5 eV": 11, "2 eV": 3.9, "3 eV": 4.0, "5 eV": 5.1}, "colour_CIELAB": {"L*": 50, "a*": 10, "b*": -2, "C*": 11}, "sunlight_absorbed_by_an_opaque_piece_percent": 59, "daylight_through_a_10_nm_film_percent": 70, "width_of_hyperbolic_range_eV": 0.55, "absorption_of_a_small_sphere_in_water_um2_per_um3": {"400 to 700 nm": 15, "700 to 1350 nm": 16}, "mean_interband_ε2_from_800_to_2500_nm": 13}, "structure": {"cell": {"a": 6.611, "b": 11.449, "c": 7.642, "beta": 106.77}, "sites": [["La", "4i", 0.2659, 0, 0.8075], ["La", "8j", 0.229, 0.165, 0.1919], ["C", "4g", 0, 0.3337, 0], ["N", "2a", 0, 0, 0], ["Cl", "2d", 0, 0.5, 0.5], ["Cl", "4h", 0, 0.1696, 0.5]], "relaxed_in": "r²SCAN", "starting_structure": "a calculated one from the Alexandria database"}, "ground_state": {"method": "r²SCAN", "program": "dft", "energy_above_hull_meV_per_atom": 0, "magnetic_order": "none"}, "notes_on_the_results": {"notes": ["The free electrons' plasma energy is 3.27 eV (3.9 along a, 3.9 along b and 1.2 perpendicular to the ab plane). The plasmon is given for light polarised in the direction in which the crystal conducts best. That polarisation's ε₁ first rises through zero at 1.86 eV, but with an ε₂ of 2.5 that is too damped to count as a plasmon. With such a loss a zero counts only if its width is under a fifth of its energy, and this one's width is 0.37 eV. The lowest zero that is sharp, or has little loss, is the plasmon at 11.44 eV.", "Up to 8 eV, the mean ε₂ of the transitions between bands has local peaks of 24 at 0.6 eV and 8.3 at 4.0 eV. For light polarised in the direction in which the crystal conducts best, the ε₂ of the transitions between bands is already over 1 at 0.3 eV, the lowest energy that is looked at, so no onset is given. A clear window, in which it stays under 1 just above the plasmon, is looked for only where the plasmon lies under 5 eV.", "At 633 nm, by axis, ε is 0.15 + 6.9i nearly perpendicular to the ab plane, 0.98 + 2.8i along b and 1.1 + 2.7i at 3° from a. Depending on the polarisation, the reflectance runs from 16 to 36%, a contrast of 20 points.", "Between 0.5 and 5 eV, a small sphere of it in water absorbs with its most prominent peak at 1.70 eV, where its cross-section for each volume is 37 μm² per μm³ and ε is −2.3 + 3.2i for the polarisation that absorbs most. By 5 eV that cross-section has risen further, to 47. The sphere's plasmon needs ε₁ near −3.5 and a small ε₂.", "From 0.77 eV to 1.32 eV the crystal is hyperbolic: ε₁ is negative for one polarisation and positive for another, and in both larger in size than ε₂. The loss matters least at 1.08 eV, where ε is −14 + 9.9i along a and 19 + 6.9i perpendicular to the ab plane. Its lower end is set by the negative ε₁, and just beyond it ε is −28 + 29i along b. Its upper end is set by the positive ε₁, and just beyond it ε is 17 + 18i perpendicular to the ab plane."]}, "run_times": {"this_property": ["r²SCAN single point with independent-particle optics (12 atoms, 245 k-points, 201 bands, k·p interpolation between the k-points): 2.0 min on 16 vCPUs (Intel Xeon)."]}}